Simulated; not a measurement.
{"formula": "Pu3O5N", "space_group": "C2/c", "property": "plasma frequency and Fermi velocity", "method": {"name": "r²SCAN+U (U = 1 eV on Pu)", "program": "The DFT code and BoltzTraP2 26.3.1", "known_error": "In our tests on 28 metals, its plasma frequencies missed the measured ones by 13% in the median and were mostly too high, most of all in the magnets Fe and FeSn, at 1.7 and 2.6 times the measured."}, "notes": ["BoltzTraP2 interpolated the bands from 614 irreducible k-points. The sums over the Fermi surface are at 300 K, without spin–orbit coupling. The plasma frequency is Drude's, unscreened. All electrons are taken to have one mean free path λ, which isn't calculated. Correlations that make electrons heavier are left out.", "In reality an actinide's 5f bands are much changed by spin–orbit coupling and by correlation, which are left out, so these figures are only a rough guide wherever those bands reach the Fermi level.", "These figures depend on the U, and this method can leave a real Mott insulator metallic.", "These are the figures of the magnetic order that is given, and can change much with that order.", "The remaining notes are on the crystal's structure and ground state.", "r²SCAN+U can choose the wrong magnetic order, or give one to a crystal that really has none."], "caution": "Some of these results are doubtful; see the notes after them.", "values": {"plasma_frequency_eV": 0.31, "rms_fermi_velocity_1e5_m_per_s": 1.4, "resistivity_times_mean_free_path_1e-16_ohm_m2": 776, "lowest_plasma_frequency_eV": 0.21, "highest_plasma_frequency_eV": 0.39, "resistivity_times_mean_free_path_along_best_axis_1e-16_ohm_m2": 554, "resistivity_times_mean_free_path_along_worst_axis_1e-16_ohm_m2": null, "spin_polarisation_of_current_percent": 100}, "structure": {"cell": {"a": 12.108, "b": 5.413, "c": 7.536, "beta": 108.07}, "sites": [["Pu", "4a", 0, 0, 0], ["Pu", "8f", 0.1661, 0.4943, 0.3328], ["N", "4e", 0, 0.2135, 0.25], ["O", "4e", 0, 0.7276, 0.25], ["O", "8f", 0.1651, 0.249, 0.0782], ["O", "8f", 0.1675, 0.2527, 0.5877]], "relaxed_in": "r²SCAN+U (U = 1 eV on Pu)", "starting_structure": "a calculated one from the Alexandria database"}, "ground_state": {"method": "r²SCAN+U", "program": "dft", "energy_above_hull_meV_per_atom": 90, "magnetic_order": "ferromagnetic"}, "notes_on_the_results": {"notes": ["The plasma frequency is 0.39 eV along b, 0.31 at 20° from [10−1] and 0.21 at 7° from [101], with a root mean square of 0.31.", "The resistivity times λ is 554 × 10⁻¹⁶ Ω m² along b, 742 at 20° from [10−1] and 1400 at 7° from [101], with a harmonic mean of 776. A product of over 999 isn't given as a value, since it is only rough, and the k-mesh's noise can make it far too low.", "The mean plasma frequency is 0.31 eV for the majority spin and 0.00 eV for the minority spin, which add in squares. In these sums the two spins have 0.02 and 0.00 states per eV and atom. With one relaxation time, the current's spin polarisation is 100%, in favour of the majority spin.", "In this method it has few carriers, whose number rests on a slight overlap of the bands, so these figures are only rough.", "The remaining notes are on the crystal's structure and ground state.", "The ground state's moments on plutonium are the spins alone, without the orbital moments that spin–orbit coupling brings. The real moments on plutonium, and their order, may be quite different, or they may vanish.", "The gap depends on the magnetic order: on the k-points of the final runs in r²SCAN+U, an order with opposed spins at +5.6 meV per Pu has a gap of about 0.3 eV, where the given order has none.", "The crystal comes out as a metal with its U, which suits insulators: a U favours moments, and an order of charges or orbitals that would open a gap can be missed."]}, "run_times": {"this_property": ["r²SCAN+U single point with band energies, 6 runs (18 atoms, 400 k-points, spin-polarised): from 3.2 min (bands at 262 k-points) to 12 min (bands at 320 k-points) on 16 vCPUs, summing to 54 min.", "BoltzTraP2, band interpolation and Boltzmann transport, 3 runs (18 atoms): from 2 s (6 bands, 86 irreducible k-points) to 3 s (6 bands, 614 irreducible k-points) on 4 vCPUs, summing to 7 s.", "Together these used 14 vCPU-hours."]}}